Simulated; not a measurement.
{"formula": "Sr8In2Ge", "space_group": "C2/m", "property": "magnetic moments under pressure", "method": {"name": "r²SCAN, from cells of slightly less and more volume with the shape and atoms relaxed, at 0 K", "program": "dft", "known_error": "In our tests of r²SCAN on three strongly magnetic metals, the net moment's fall with pressure was within 12% of the measured one in two of them, but three times too small in YFe₂, and in 29 crystals whose d ln m/d ln V was 1 or more, another meta-GGA found no magnetic order in half, and typically differed by a factor of two in the rest."}, "caution": "The crystal's structure or ground state is in some doubt; see the notes after the results.", "structure": {"cell": {"a": 20.401, "b": 5.745, "c": 7.877, "beta": 108.9}, "sites": [["Sr", "4i", 0.0944, 0, 0.4272], ["Sr", "4i", 0.1588, 0, 0.9575], ["Sr", "4i", 0.2894, 0, 0.6941], ["Sr", "4i", 0.4745, 0, 0.2054], ["In", "4i", 0.321, 0, 0.2988], ["Ge", "2a", 0, 0, 0]], "relaxed_in": "r²SCAN", "starting_structure": "a guess, made by putting other elements into a known structure and scaling its cell"}, "values": {"log_moment_slope_with_log_volume": 0.76, "hydrostatic_bulk_modulus_GPa": 19.9}, "ground_state": {"method": "r²SCAN", "program": "dft", "energy_above_hull_meV_per_atom": 38, "magnetic_order": "ferromagnetic"}, "notes_on_the_results": {"notes": ["With 2% less and more volume (steps of 0.02 in ln V), and the shape and atoms relaxed, in the same magnetic order, the pressure changes by +0.41 and −0.38 GPa, which is a bulk modulus of 19.9 GPa. Each 1% of volume changes a by 0.49%, b by 0.18% and c by 0.24%, and the angles too.", "The integral of the spin density's size, which is 0.25 μB per atom, changes by −1.60% when squeezed and by +1.43% when stretched, so d ln m/d ln V is 0.76. The net moment changes by −0.003 and +0.002 μB per formula unit.", "The remaining notes are on the crystal's structure and ground state.", "DFT often gives a metal weak moments that the real one lacks, so this one's may not be real."]}, "run_times": {"this_property": ["r²SCAN relaxation in a fixed cell, 7 runs (11 atoms, 200 k-points, spin-polarised): from 31 s (1 step) to 73 s (4 steps) on 16 vCPUs, summing to 6.3 min."]}}